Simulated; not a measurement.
{"formula": "Zr3PdZn8", "space_group": "R3m", "property": "electric field gradients and quadrupole couplings", "method": {"name": "r²SCAN", "program": "our DFT code", "known_error": "In our tests on 74 crystals, none a known magnet or with a U, 83 quadrupole couplings lay typically 10% from the measured ones, but small ones can be far off, and in four salts with nearly degenerate d orbitals Fe's Mössbauer splittings were mostly 1.6 to 3 times too large."}, "notes": ["The gradients are for atoms at rest. Vzz is the tensor's principal value of largest size. A coupling is the size of eQVzz/h, for the isotope's tabulated quadrupole moment Q (Stone, IAEA, INDC(NDS)-0833, 2021). A site's number counts its element's sites in the structure's order.", "The gradient at Pd is what is left of large parts that cancel. In our repeats of gradients over 0.3 × 10²¹ V/m² that passed our other checks, our DFT code's and VASP's sizes differed by over a quarter at 3 of 36 sites of Pd and 12 of 55 of Pt.", "The gradients are those of the magnetic state, whose order, uneven filling of the orbitals or slight distortion can give a site a gradient or an asymmetry that the structure's symmetry forbids. Where it makes a site's atoms differ, the largest is given. An NQR line leaves out the hyperfine field of that order, which would split it.", "The remaining notes are on the crystal's structure and ground state.", "r²SCAN can give a metal moments that are too large, or that the real one lacks, and can choose the wrong order."], "caution": "Some of these results are doubtful; see the notes after them.", "values": {"sites": {"Zr1": {"Vzz_1e21_V_per_m2": -6.2, "asymmetry": 0.0, "isotope": "91Zr", "quadrupole_coupling_size_MHz": 26.4, "highest_NQR_line_MHz": 7.92}, "Zr2": {"Vzz_1e21_V_per_m2": -1.43, "asymmetry": 0.0, "isotope": "91Zr", "quadrupole_coupling_size_MHz": 6.1, "highest_NQR_line_MHz": 1.83}, "Zr3": {"Vzz_1e21_V_per_m2": 1.93, "asymmetry": 0.0, "isotope": "91Zr", "quadrupole_coupling_size_MHz": 8.23, "highest_NQR_line_MHz": 2.47}, "Pd": {"Vzz_1e21_V_per_m2": 0.98, "asymmetry": 0.0, "isotope": "105Pd", "quadrupole_coupling_size_MHz": 15.7, "highest_NQR_line_MHz": 4.71}, "Zn1": {"Vzz_1e21_V_per_m2": -2.39, "asymmetry": 0.0, "Vzz_axis": "along c", "isotope": "67Zn", "quadrupole_coupling_size_MHz": 7.04, "highest_NQR_line_MHz": 2.11}, "Zn2": {"Vzz_1e21_V_per_m2": 4.04, "asymmetry": 0.0, "Vzz_axis": "along c", "isotope": "67Zn", "quadrupole_coupling_size_MHz": 11.9, "highest_NQR_line_MHz": 3.58}, "Zn3": {"Vzz_1e21_V_per_m2": -3.27, "asymmetry": 0.55, "Vzz_axis": "at right angles to c", "isotope": "67Zn", "quadrupole_coupling_size_MHz": 9.65, "highest_NQR_line_MHz": 2.75}, "Zn4": {"Vzz_1e21_V_per_m2": -3.09, "asymmetry": 0.68, "Vzz_axis": "at 60° to its shortest bond (to Zn)", "isotope": "67Zn", "quadrupole_coupling_size_MHz": 9.11, "highest_NQR_line_MHz": 2.54}}}, "structure": {"cell": {"a": 5.096, "c": 25.276}, "sites": [["Zr", "3a", 0, 0, 0], ["Zr", "3a", 0, 0, 0.1269], ["Zr", "3a", 0, 0, 0.5063], ["Pd", "3a", 0, 0, 0.6251], ["Zn", "3a", 0, 0, 0.3146], ["Zn", "3a", 0, 0, 0.8154], ["Zn", "9b", 0.1662, 0.8338, 0.3979], ["Zn", "9b", 0.1663, 0.8337, 0.8992]], "relaxed_in": "r²SCAN", "starting_structure": "a calculated one from the Alexandria database"}, "ground_state": {"method": "r²SCAN", "program": "our DFT code", "energy_above_hull_meV_per_atom": 21, "magnetic_order": "ferromagnetic", "kind_of_order_is_decided_in_this_method": false}, "notes_on_the_results": {"notes": ["At Zr1, Zr2, Zr3 and Pd, a coarser mesh of k-points may change the gradient by up to a quarter, or by 0.04 × 10²¹ V/m² where it is small.", "The remaining notes are on the crystal's structure and ground state.", "The magnetic order is undecided, since the lowest states are too close to rank with confidence."]}, "run_times": {"this_property": ["Our DFT code, r²SCAN single point with electric field gradients, 2 runs (12 atoms, spin-polarised): 31 s (500 k-points) and 71 s (1,323 k-points) on 16 vCPUs (AMD EPYC)."]}}